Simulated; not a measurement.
{"series": "4 layers of MoSi₂N₄", "what_changes": "the stacking", "about": "These values are gathered from the members' own records, and the series may have further members that aren't given here. A pair of members is compared in the methods that have both. The methods disagree on it if two put it in opposite orders, each by more than any stated margin, and it's otherwise too close to tell if one is within that margin. Signs are counted likewise. A percentage is null where the mean size is within the margin. Agreement between methods doesn't show that they're right.", "quantities": [{"quantity": "the potential's step, in mV", "methods_and_checks": ["Plane-wave PAW DFT in VASP, for free-standing layers with static nuclei, each in its method's own structure. Any values in HSE06 or the RPA are instead single points on the r²SCAN+rVV10 structures. Each layer's type of structure is assumed, and it may never have been made in that form. A stacking's letters are its planes' sites from the bottom, with capitals for the anions and a space between layers. A step is the electrostatic potential in the vacuum above less that below. r²SCAN+rVV10's steps are 10% off measured ones in bilayers and 20% in thicker stacks, for BN and dichalcogenides. It puts MoS₂'s above those of WS₂, MoSe₂ and WSe₂, where the one study of all four puts it lowest. Binding energies and gaps weren't checked against measurements. "], "members": [{"member": "AbBcBbA BcCaCcB AbBcBbA BcCaCcB", "r²SCAN+rVV10": 130.2, "LDA": 135.3, "HSE06-D3(BJ)": 126.1}, {"member": "AbBcBbA BcCaCcB CaAbAaC AbBcBbA", "r²SCAN+rVV10": 394.4, "LDA": 408.0, "HSE06-D3(BJ)": 382.1}, {"member": "AbBcBbA BcCaCcB CaAbAaC BcCaCcB", "r²SCAN+rVV10": 132.4, "LDA": 136.4, "HSE06-D3(BJ)": 128.3}, {"member": "AbBcBbA CaAbAaC AbBcBbA BcCaCcB", "r²SCAN+rVV10": 132.1, "LDA": 136.5, "HSE06-D3(BJ)": 127.9}], "agreement": {"margin": 2.0, "all methods": {"on_each_member's_sign": {"agree": 4, "disagree": 0}, "on_each_pair's_order": {"agree": 3, "disagree": 0, "too_close_to_tell": 3}}, "LDA against r²SCAN+rVV10": {"on_each_member's_sign": {"agree": 4, "disagree": 0}, "on_each_pair's_order": {"agree": 3, "disagree": 0, "too_close_to_tell": 3}, "mean_difference": 6.78, "mean_absolute_difference_as_percent_of_the_mean_size": 3.4, "mean_absolute_difference_in_changes_between_members_as_percent_of_their_mean_size": 3.7}, "HSE06-D3(BJ) against r²SCAN+rVV10": {"on_each_member's_sign": {"agree": 4, "disagree": 0}, "on_each_pair's_order": {"agree": 4, "disagree": 0, "too_close_to_tell": 2}, "mean_difference": -6.17, "mean_absolute_difference_as_percent_of_the_mean_size": 3.1, "mean_absolute_difference_in_changes_between_members_as_percent_of_their_mean_size": 3.1}}}, {"quantity": "the binding energy per interface, in meV/Å²"}, {"quantity": "the gap, in eV", "methods_and_checks": ["Plane-wave PAW DFT in VASP, for free-standing layers with static nuclei, each in its method's own structure. Any values in HSE06 or the RPA are instead single points on the r²SCAN+rVV10 structures. Each layer's type of structure is assumed, and it may never have been made in that form. A stacking's letters are its planes' sites from the bottom, with capitals for the anions and a space between layers. A step is the electrostatic potential in the vacuum above less that below. r²SCAN+rVV10's steps are 10% off measured ones in bilayers and 20% in thicker stacks, for BN and dichalcogenides. It puts MoS₂'s above those of WS₂, MoSe₂ and WSe₂, where the one study of all four puts it lowest. Binding energies and gaps weren't checked against measurements. "], "members": [{"member": "AbBcBbA BcCaCcB AbBcBbA BcCaCcB", "r²SCAN+rVV10": 1.739, "LDA": 1.571, "HSE06": 2.219}, {"member": "AbBcBbA BcCaCcB CaAbAaC AbBcBbA", "r²SCAN+rVV10": 1.501, "LDA": 1.322, "HSE06": 1.988}, {"member": "AbBcBbA BcCaCcB CaAbAaC BcCaCcB", "r²SCAN+rVV10": 1.631, "LDA": 1.458, "HSE06": 2.114}, {"member": "AbBcBbA CaAbAaC AbBcBbA BcCaCcB", "r²SCAN+rVV10": 1.612, "LDA": 1.438, "HSE06": 2.096}], "agreement": {"margin": 0.01, "all methods": {"on_each_member's_sign": {"agree": 4, "disagree": 0}, "on_each_pair's_order": {"agree": 6, "disagree": 0}}, "LDA against r²SCAN+rVV10": {"on_each_member's_sign": {"agree": 4, "disagree": 0}, "on_each_pair's_order": {"agree": 6, "disagree": 0}, "mean_difference": -0.174, "mean_absolute_difference_as_percent_of_the_mean_size": 10.7, "mean_absolute_difference_in_changes_between_members_as_percent_of_their_mean_size": 4.6}, "HSE06 against r²SCAN+rVV10": {"on_each_member's_sign": {"agree": 4, "disagree": 0}, "on_each_pair's_order": {"agree": 6, "disagree": 0}, "mean_difference": 0.483, "mean_absolute_difference_as_percent_of_the_mean_size": 29.8, "mean_absolute_difference_in_changes_between_members_as_percent_of_their_mean_size": 3.0}}}]}